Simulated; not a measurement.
{"material": "amorphous As₂₄Se₃₉Te₃₇", "nominal_atomic_percent": {"As": 24.0, "Se": 39.0, "Te": 37.0}, "how_its_cells_were_made": "A learned potential (a NEP) cooled 6 melts of about 100 atoms (starting temperature 1200 K) at 0.7 K/ps, under 0.3 GPa, and another, PET-MAD, annealed them. VASP, in r²SCAN+rVV10 without spin, then relaxed each glass's atoms and volume at 0 K. The melts were cooled under a load, which was chosen to bring six trial glasses near their measured densities. So fast a quench leaves more disorder than a real glass has, and the composition may really crystallise or unmix.", "cell": "Number 6 of 6. One cell's values scatter about the glass's.", "atoms_in_the_cell": {"As": 24, "Se": 39, "Te": 37}, "structure": {"method": "A learned potential's quench, last relaxed in r²SCAN+rVV10 by our DFT code.", "cubic_cell_side_angstrom": 14.779, "positions_angstrom": {"As": [[6.27, 5.17, 13.85], [8.94, 8.01, 0.26], [14.02, 14.54, 3.99], [10.78, 1.79, 10.9], [11.67, 10.83, 5.89], [1.57, 8.88, 11.22], [11.42, 8.57, 10.84], [10.84, 4.96, 1.31], [4.61, 7.96, 4.64], [5.42, 4.75, 2.34], [4.72, 0.2, 14.4], [10.5, 9.7, 13.94], [5.6, 10.84, 6.19], [12.22, 12.57, 2.11], [8.57, 6.34, 3.33], [1.75, 1.64, 1.38], [9.27, 9.34, 11.79], [2.66, 10.99, 4.35], [13.46, 1.25, 2.03], [2.37, 10.23, 0.03], [13.59, 3.85, 10.14], [12.8, 12.19, 8.96], [0.58, 10.26, 7.12], [10.55, 13.1, 11.83]], "Se": [[14.15, 10.18, 9.18], [10.73, 11.29, 8.09], [2.53, 14.03, 14.0], [11.11, 1.61, 2.43], [13.94, 11.79, 5.95], [12.19, 8.53, 6.46], [6.54, 6.91, 2.17], [13.43, 14.02, 0.61], [9.98, 8.09, 2.46], [4.19, 5.5, 0.38], [3.97, 12.59, 5.65], [8.85, 9.73, 5.4], [9.7, 5.87, 14.2], [8.91, 11.56, 10.93], [12.3, 8.4, 13.09], [4.38, 9.81, 3.1], [8.69, 8.11, 8.9], [4.13, 1.78, 1.4], [12.77, 10.46, 1.03], [13.11, 5.69, 0.88], [13.75, 5.56, 8.42], [3.27, 9.98, 10.02], [3.86, 9.14, 6.64], [6.31, 0.18, 4.11], [10.75, 2.73, 0.37], [6.11, 11.3, 8.48], [6.82, 7.05, 12.58], [11.71, 2.78, 8.92], [1.83, 3.64, 2.77], [12.58, 11.92, 11.37], [12.28, 4.92, 11.87], [14.43, 8.29, 5.96], [6.13, 4.72, 9.29], [8.68, 2.92, 10.49], [13.6, 5.99, 3.16], [10.05, 12.95, 1.13], [1.09, 10.63, 12.86], [7.19, 3.34, 1.44], [10.25, 14.44, 9.85]], "Te": [[1.52, 0.7, 12.17], [4.66, 9.14, 13.91], [6.98, 3.89, 6.98], [11.01, 14.54, 5.48], [7.14, 1.6, 12.1], [14.4, 9.37, 2.73], [9.32, 1.69, 6.62], [2.31, 6.72, 4.27], [1.46, 0.9, 8.35], [7.26, 12.36, 13.61], [2.63, 5.0, 6.44], [4.71, 14.25, 10.36], [6.41, 8.65, 9.84], [1.41, 6.31, 8.61], [2.03, 12.55, 2.31], [2.32, 13.14, 9.52], [10.33, 6.13, 10.65], [3.47, 2.65, 9.08], [8.03, 13.2, 4.84], [9.73, 5.77, 7.27], [5.75, 13.06, 1.04], [7.91, 7.47, 5.73], [4.94, 1.84, 6.83], [8.85, 11.43, 2.81], [6.19, 14.11, 8.06], [13.44, 0.98, 6.23], [10.63, 3.85, 5.4], [3.01, 7.03, 12.49], [1.19, 8.05, 0.89], [0.7, 2.98, 13.64], [14.34, 3.7, 4.02], [7.77, 2.32, 3.76], [4.91, 6.79, 8.29], [5.06, 3.38, 12.28], [5.11, 11.23, 12.12], [1.57, 4.65, 11.47], [1.86, 0.1, 3.83]]}}, "density": {"method": "The volume that VASP's r²SCAN+rVV10 gave after the learned potential's quench.", "known_error": "It was about 4% under the measured density in 32 chalcogenide glasses and films.", "g_per_cm3": 4.94}, "thermal_conductivity": {"method": "Calculated by the harmonic theory of Allen and Feldman, in r²SCAN+rVV10 without spin, by our plane-wave PAW DFT code. That relaxed the cell's atoms again at its volume, to 0.003 eV/Å, and found its force constants by perturbation theory, at 300 eV and Γ. They were interpolated to 4×4×4 wavevectors. The long-ranged forces of the Born charges are left out in this cell, where the filled and empty levels at that k-point, which may be a defect's, lie within 0.5 eV, and the levels there are smeared by 0.05 eV. A mode's diffusivity sums its couplings to the others by the heat flux, and we gave that sum's delta function a Gaussian's standard deviation of 0.32 meV, which is four spacings of the lower half of the modes. The modes have Bose–Einstein statistics, and the structure is frozen at every temperature. Anharmonicity, the long free paths of sound waves, any electrons' heat and a film's interfaces are left out.", "known_error": "It usually reads low, and it failed its check on changes. For about 35 chalcogenide glasses and films at room temperature, it gave a median of about 0.75 of the measured value, and 0.6 to 1.15 for eight in ten. Most bulk selenides read about 0.7, as did Ge₂Sb₂Te₅, the best-measured film, while one laboratory's films and two Te-rich glasses mostly read high. It followed the changes among bulk Ge–Ga–Se glasses, but among like tellurides it did worse than assuming none. Other temperatures are unchecked, and many such glasses soften or crystallise below 600 K.", "cautions": ["Some of these results are doubtful; see the notes after them."], "at_300_k_w_per_m_k": 0.133, "along_x_y_and_z_at_300_k_w_per_m_k": [0.118, 0.165, 0.115], "by_temperature_w_per_m_k": {"100 K": 0.124, "150 K": 0.129, "200 K": 0.131, "250 K": 0.132, "300 K": 0.133, "400 K": 0.133, "500 K": 0.133, "600 K": 0.134}, "notes_on_the_results": {"cautions": ["In this cell, some interpolated modes away from Γ are imaginary, and are left out."]}}, "run_times": ["r²SCAN+rVV10 relaxation, perturbation theory and Allen–Feldman sums in our DFT code (100 atoms): 3,542 s on 16 vCPUs (AMD EPYC)."]}